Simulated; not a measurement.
{"material": "an amorphous solid of 66.8% SiO₂, 33.2% Li₂O by moles", "nominal_atomic_percent": {"Li": 22.13, "O": 55.6, "Si": 22.27}, "how_its_cells_were_made": "The learned potential PET-MAD-S 1.6 cooled 6 melts of about 100 atoms (starting temperature 3200 to 4200 K) at 89 to 120 K/ps, with its pressure corrected to DFT's, to 45% of their starting temperature, and then to 300 K in a few ps. VASP, in r²SCAN+rVV10 without spin, then relaxed each glass's atoms and volume at 0 K. Springs kept the hot anions from pairing. So fast a quench leaves more disorder than a real glass has, and the composition may really crystallise or unmix.", "cell": "Number 6 of 6. One cell's values scatter about the glass's.", "atoms_in_the_cell": {"Li": 22, "O": 57, "Si": 23}, "structure": {"method": "A learned potential's quench, last relaxed in r²SCAN+rVV10 by our DFT code.", "cubic_cell_side_angstrom": 10.555, "positions_angstrom": {"Li": [[1.56, 0.88, 7.54], [5.84, 5.75, 3.35], [10.31, 10.37, 4.71], [4.52, 0.72, 5.39], [6.49, 8.24, 1.73], [1.98, 9.94, 3.66], [2.87, 9.51, 6.08], [0.24, 4.86, 3.7], [0.86, 7.35, 8.39], [3.88, 7.12, 7.47], [9.0, 2.05, 4.61], [7.59, 0.58, 6.06], [4.19, 4.3, 7.29], [9.15, 9.01, 0.74], [5.42, 2.44, 2.51], [6.09, 5.95, 6.12], [7.95, 2.11, 10.19], [6.08, 3.09, 4.84], [2.95, 7.07, 2.88], [7.29, 0.24, 1.08], [8.28, 4.26, 5.04], [4.16, 9.43, 2.27]], "O": [[5.47, 2.51, 7.57], [7.99, 9.42, 2.09], [3.53, 3.46, 1.09], [7.94, 6.06, 5.34], [9.74, 3.02, 8.99], [6.39, 9.09, 4.06], [3.26, 5.39, 9.88], [1.53, 7.35, 10.25], [9.15, 6.82, 0.66], [2.27, 3.3, 5.66], [1.16, 3.42, 2.57], [3.33, 0.84, 7.23], [7.29, 4.27, 8.06], [3.03, 9.46, 9.98], [10.2, 3.77, 5.03], [10.16, 8.09, 7.1], [0.09, 1.96, 6.78], [0.64, 1.59, 0.95], [1.16, 9.23, 5.24], [8.42, 0.26, 4.44], [9.29, 2.44, 2.67], [0.8, 4.73, 10.14], [5.21, 8.85, 8.62], [0.16, 6.67, 5.06], [0.78, 4.41, 7.45], [8.94, 8.34, 4.3], [5.57, 4.27, 10.06], [8.95, 8.38, 9.26], [5.35, 9.45, 0.76], [4.6, 7.21, 3.67], [2.08, 7.46, 6.93], [0.37, 0.82, 8.99], [3.87, 9.68, 4.4], [0.52, 9.59, 0.37], [4.86, 0.74, 9.49], [6.93, 6.5, 2.09], [7.03, 3.71, 3.38], [9.25, 10.5, 7.4], [3.28, 4.55, 3.53], [8.91, 0.47, 0.02], [8.39, 4.38, 1.2], [5.11, 8.07, 6.16], [6.97, 2.1, 1.32], [7.48, 8.54, 7.19], [7.55, 2.67, 5.91], [7.15, 6.4, 9.57], [9.36, 5.95, 3.1], [4.78, 4.42, 5.57], [7.95, 1.72, 8.26], [5.91, 0.02, 6.6], [3.49, 2.91, 9.0], [4.38, 2.24, 4.2], [2.09, 5.66, 1.65], [0.74, 0.92, 3.54], [5.15, 5.79, 7.9], [2.47, 8.65, 1.93], [9.61, 5.84, 8.75]], "Si": [[1.88, 5.82, 0.04], [4.28, 1.61, 8.25], [10.46, 4.43, 8.81], [3.67, 3.56, 4.8], [7.87, 3.13, 2.15], [4.96, 8.49, 4.54], [9.12, 6.76, 4.55], [0.84, 7.86, 5.99], [1.94, 8.81, 0.45], [0.69, 3.39, 6.15], [0.3, 2.0, 2.49], [9.66, 1.5, 8.09], [7.94, 9.49, 3.69], [4.66, 9.73, 9.91], [3.99, 3.95, 10.14], [7.07, 2.79, 7.42], [2.53, 4.16, 2.18], [10.49, 0.52, 10.53], [8.95, 8.96, 7.7], [8.35, 5.91, 1.8], [6.25, 5.23, 8.89], [5.95, 9.11, 7.17], [8.69, 6.81, 9.66]]}}, "density": {"method": "The volume that VASP's r²SCAN+rVV10 gave after the learned potential's quench.", "known_error": "It was 4% from the measured density (root mean square) in 45 oxide glasses and dense films.", "g_per_cm3": 2.42}, "thermal_conductivity": {"method": "Calculated by the harmonic theory of Allen and Feldman, in r²SCAN+rVV10 without spin, by our plane-wave PAW DFT code. That relaxed the cell's atoms again at its volume, to 0.003 eV/Å, and found its force constants by perturbation theory, at 500 eV and Γ. They were interpolated to 4×4×4 wavevectors, with the long-ranged forces of the Born charges. A mode's diffusivity sums its couplings to the others by the heat flux, and we gave that sum's delta function a Gaussian's standard deviation of 1.4 meV, which is four spacings of the lower half of the modes. The modes have Bose–Einstein statistics, and the structure is frozen at every temperature. Anharmonicity, the long free paths of sound waves, any electrons' heat and a film's interfaces are left out.", "known_error": "It usually reads low, and it failed its check on films. For about 55 bulk oxide glasses at room temperature, it gave a median 0.8 of the measured value, and 0.65 to 1.1 for eight in ten. About a quarter of those were measured as diffusivities, which we multiplied by our own heat capacities. For 19 oxide and nitride films the median was 0.8 too, but that range was 0.5 to 1.6, and it predicted the changes between one laboratory's films no better than assuming none. In–Zn and In–Ga–Zn oxides read 0.45 to 0.75, and no oxide of Hf or Zr could be checked. Other temperatures are nearly unchecked, and the cold values can be much lower still, as Si₃N₄'s was at 100 K.", "at_300_k_w_per_m_k": 1.12, "along_x_y_and_z_at_300_k_w_per_m_k": [1.14, 1.13, 1.1], "by_temperature_w_per_m_k": {"100 K": 0.53, "150 K": 0.758, "200 K": 0.92, "250 K": 1.04, "300 K": 1.12, "400 K": 1.24, "500 K": 1.31, "600 K": 1.35}}, "dielectric_response": {"method": "Perturbation theory in r²SCAN+rVV10 by our DFT code, on a shifted 2×2×2 mesh, with the ions' part from the harmonic modes at Γ. One soft mode can dominate that part in a cell.", "known_error": "These weren't themselves checked against measurements. In 356 oxide cells both constants were a median 2% above those of a method in VASP, whose static constant erred by about 25% against measured oxides. That one was 1.6 to 1.8 times too high for five of nine films with much La or Zr, and only 0.4 to 0.6 of the four highest measured constants, those of Nb₂O₅, SrTa₂O₆, LaLuO₃ and a bismuth borate.", "electronic_dielectric_constant": 2.42, "static_dielectric_constant": 6.91, "mean_born_charges_e": {"Li": 1.05, "O": -1.66, "Si": 3.11}}, "run_times": ["r²SCAN+rVV10 relaxation, perturbation theory with a field and Allen–Feldman sums in our DFT code (102 atoms): 380 s on 16 vCPUs (AMD EPYC)."]}